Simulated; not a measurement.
{"formula": "CaCu9Cd2", "space_group": "P4/mbm", "property": "orbital make-up of the electronic states", "method": {"name": "r²SCAN, with Löwdin's projections of the states", "program": "our DFT code", "known_error": "In our tests on 61 crystals, our DFT code and VASP agreed within 0.05 eV on a centre and 1 point on a share nine times in ten, but another choice of orbitals often changes a share by 10 to 60% of itself, and typically moves a centre by 0.1 eV, or by 0.3 for an early metal's d and 0.7 for a metal's p."}, "notes": ["Our DFT code projects the states on free atoms' orbitals, made orthogonal by Löwdin's method, and our own script averages over energy, so counts and shares are approximate.", "A shell's centre is the mean energy of the middle 80% of its filled states, over all its element's atoms, and its marks are the means around their 10% and 90% points. Its count includes its share of the bonds, so a formally empty shell has one too.", "In our tests against measurement (in arXiv:1505.05245 and arXiv:2007.11150), r²SCAN put the d states of Zn and Cd 1.6 to 3.2 eV too high.", "Energies are from the Fermi level, and states are counted down to −12 eV, or −17 for Cd 4d. A shell may have gaps between its marks, so its centre is a mean and needn't be a level. Weight in a distant band can pull a mark far out, and the centre too.", "Densities of states are of both spins, and are converged to about 5%, except beside narrow peaks and in dips. Those at the Fermi level are averaged over about 0.1 eV, so beside a steep edge they take in its tail.", "The empty d shell of Ca is projected on for the shares, and not for the counts.", "The d shell of Ca is wide enough to take in part of the neighbours' states, so its weight at the Fermi level can be too high."], "caution": "Some of these results are doubtful; see the notes after them.", "structure": {"cell": {"a": 8.316, "c": 5.009}, "sites": [["Ca", "2a", 0, 0, 0], ["Cu", "2c", 0, 0.5, 0.5], ["Cu", "8j", 0.0643, 0.2067, 0.5], ["Cu", "8k", 0.1778, 0.6778, 0.2476], ["Cd", "4g", 0.378, 0.878, 0]], "relaxed_in": "r²SCAN", "starting_structure": "a calculated one from the Materials Project"}, "values": {"filled_shells": {"Cu 3d": {"electrons_per_atom": 9.8, "centre_eV": -3.05, "lower_mark_eV": -4.3, "upper_mark_eV": -2.0}, "Cd 4d": {"electrons_per_atom": 10.0, "centre_eV": -9.28, "lower_mark_eV": -9.6, "upper_mark_eV": -8.9}}, "states_at_the_fermi_level_per_eV_per_atom": 0.37, "mean_states_per_eV_per_atom_in_ranges_from_the_fermi_level": {"−1.5 to 0 eV": 0.34, "−0.3 to 0 eV": 0.32, "0 to 0.3 eV": 0.35, "0 to 1.5 eV": 0.34}, "shares_at_the_fermi_level_percent": {"Cu 3d": 21, "Ca 3d": 9, "the rest": 69}, "states_at_the_fermi_level_per_eV_per_atom_of_its_element": {"Ca 3d": 0.4, "Cu 3d": 0.1, "Cd 4d": 0.009}}, "ground_state": {"method": "r²SCAN", "program": "our DFT code", "energy_above_hull_meV_per_atom": 17, "magnetic_order": "none"}, "notes_on_the_results": {"notes": ["Within 1.5 eV of the Fermi level the density of states, per eV and atom and averaged over about 0.1 eV, is highest (0.51) at the lower end of that range. Within 1.5 eV of the Fermi level it is lowest (0.25) at +1.25 eV.", "The rest of the states lies in shells that aren't named, such as most elements' outer s, or in no orbital, as between the atoms. At the Fermi level it is so large that the named shells are a poor description. Most metals' empty p shells aren't projected on, so their neighbours' counts and shares take in part of that weight."]}, "run_times": {"this_property": ["Our DFT code, r²SCAN single point with density of states, 2 runs (24 atoms, 175 k-points, 832-point k-mesh for the density of states): 44 to 59 s each on 16 vCPUs (AMD EPYC).", "Of these, the runs added for the analysis of the shells (methods run: r²SCAN) used 16 vCPU-minutes.", "Of these, the runs added for the analysis of the Fermi level (methods run: r²SCAN) used 12 vCPU-minutes.", "A calculation may also rest on runs that weren't added for it."]}}